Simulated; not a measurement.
{"formula": "Fe6CoRh", "space_group": "P4/mmm", "property": "relaxed structure and formation energy", "method": {"name": "r²SCAN", "program": "dft", "known_error": "On magnetic metals in our tests, it missed measured formation enthalpies by 0.08 eV per atom and volumes by 2% on average. Its competing phases and elements may have used any of our builds. Put on one zero, their energies agreed within 0.13 meV per atom in nine of ten, but about one magnetic run in fifty ended in another state."}, "notes": ["A learned potential took the relaxation's first steps, and DFT finished it. No distortion of lower symmetry was looked for, except any that an order of spins or orbitals brings, so the crystal may be unstable against one.", "The hull is built from a list of measured and predicted phases of these elements, in the same method. Most of those were relaxed by a learned potential and then loosely by DFT, which in a few left the potential's cell as it was.", "In our tests the cohesive energies of 22 transition metals missed by 0.4 eV per atom on average, and a compound carries its elements' errors in proportion.", "The states at the Fermi level are averaged over about 0.1 eV.", "A label such as Fe1 counts that element's sites, in the structure's order.", "The formation energy is relative to ferromagnetic bcc Fe, ferromagnetic fcc Co (lower in r²SCAN than its usual form) and fcc Rh.", "Our list of phases has no other structure of this formula, so none was compared.", "r²SCAN puts the magnetic metals Cr, Fe and Co too low in energy beside many of their compounds, so one that has been made can seem unstable, most of all where that element is among its competing phases. In our tests, the formation energies of CoSb, Co₂P, Zr₂Co, HfCo₂, FeGe, FeSi and Cr₃Si lay about 0.1 to 0.2 eV per atom above measured ones, but those of Pt's alloys with Cr or Fe (CrPt₃, FePt, FePt₃ and Fe₃Pt) lay about as far below.", "The calculation leaves out spin–orbit coupling, which is strong on Rh, and can change or remove the moments, and with them the order and any gap.", "r²SCAN can give a metal moments that are too large, or that the real one lacks, and can choose the wrong order."], "values": {"formation_energy_eV_per_atom": -0.124, "energy_above_hull_meV_per_atom": 24, "cohesive_energy_eV_per_atom": 4.89, "band_gap_eV": 0.0, "states_at_fermi_level_per_eV_per_atom": 0.32, "unenhanced_sommerfeld_coefficient_mJ_per_K2_per_mol_of_atoms": 0.76, "density_g_per_cm3": 8.57, "volume_Å3_per_atom": 12.04, "magnetic_order": "ferromagnetic", "kind_of_order_is_decided_in_this_method": true, "net_moment_μB_per_formula_unit": 19.3, "dimensions_of_bonding": 3, "is_polar": false, "nearest_neighbours_Å": {"Fe–Co": 2.47, "Fe–Fe": 2.47, "Fe–Rh": 2.53}, "neighbours": {"Fe1": "8 Fe at 2.53 Å, 4 Rh at 2.89 Å and 2 Co at 2.89 Å", "Fe2": "8 Fe at 2.47 Å, 4 Co at 2.89 Å and 2 Rh at 2.89 Å", "Fe3": "9 Fe at 2.47 to 2.89 Å, 2 Co at 2.47 Å and 2 Rh at 2.53 Å", "Co": "14 Fe (8 at 2.47 and 6 at 2.89 Å)", "Rh": "14 Fe (8 at 2.53 and 6 at 2.89 Å)"}, "lowest_mixture_of_other_formulas": [{"formula": "Fe3Rh", "space_group": "P4/mmm", "share_of_atoms": 0.5, "formation_energy_eV_per_atom": -0.165, "structure_is_from": "Alexandria"}, {"formula": "Fe5Co2", "space_group": "R-3m", "share_of_atoms": 0.292, "formation_energy_eV_per_atom": -0.146, "structure_is_from": "Alexandria"}, {"formula": "Fe4Co", "space_group": "I4/mmm", "share_of_atoms": 0.208, "formation_energy_eV_per_atom": -0.109, "structure_is_from": "Alexandria"}], "energy_above_that_mixture_meV_per_atom": 24}, "structure": {"cell": {"a": 4.081, "c": 5.785}, "sites": [["Fe", "1a", 0, 0, 0], ["Fe", "1d", 0.5, 0.5, 0.5], ["Fe", "4i", 0, 0.5, 0.2584], ["Co", "1b", 0, 0, 0.5], ["Rh", "1c", 0.5, 0.5, 0]], "relaxed_in": "r²SCAN", "before_relaxation": {"source": "a calculated one from the Open Quantum Materials Database", "space_group": "P4/mmm", "cell": {"a": 4.068, "c": 5.754}, "sites": [["Fe", "1a", 0, 0, 0], ["Fe", "1d", 0.5, 0.5, 0.5], ["Fe", "4i", 0, 0.5, 0.2588], ["Co", "1b", 0, 0, 0.5], ["Rh", "1c", 0.5, 0.5, 0]]}}, "notes_on_the_results": {"notes": ["The relaxed crystal is itself among the listed phases, one from OQMD."]}, "run_times": {"relaxation_and_ground_state": ["The learned potential PET-OMat, first guess at the structure, which DFT may not use (8 atoms): 14 s on 4 vCPUs (Intel Xeon).", "r²SCAN single point, 13 runs (8 atoms): from 9 s (96 k-points, spin-polarised) to 25 s (864 k-points, spin-polarised) on 4 vCPUs, summing to 3.2 min.", "r²SCAN single point, 8 runs (16 atoms, spin-polarised): from 15 s (250 k-points, light settings) to 30 s (245 k-points, light settings) on 16 vCPUs (AMD EPYC), summing to 2.6 min.", "r²SCAN relaxation, 4 runs (spin-polarised): from 10 s (8 atoms, 392 k-points, 5 steps) to 32 s (16 atoms, 210 k-points, 7 steps) on 16 vCPUs (AMD EPYC), summing to 76 s.", "r²SCAN single point, 5 runs (8 atoms, spin-polarised): from 30 s (490 k-points, light settings) to 65 s (864 k-points) on 4 vCPUs (AMD EPYC), summing to 3.8 min.", "r²SCAN relaxation (8 atoms, 392 k-points, spin-polarised, 8 steps): 77 s on 16 vCPUs (AMD EPYC).", "r²SCAN single point with band energies (8 atoms, 864 k-points, bands at 205 k-points, spin-polarised): 11 s on 16 vCPUs (AMD EPYC).", "Together these used 1.9 vCPU-hours."]}}